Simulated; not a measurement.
{"formula": "Hf3MnRu4", "space_group": "P4/mmm", "property": "electric field gradients and quadrupole couplings", "method": {"name": "r²SCAN", "program": "dft", "known_error": "In our tests on 74 crystals, none a known magnet or with a U, 83 quadrupole couplings lay typically 10% from the measured ones, but small ones can be far off, and in four salts with nearly degenerate d orbitals Fe's Mössbauer splittings were mostly 1.6 to 3 times too large."}, "notes": ["The gradients are for atoms at rest. Vzz is the tensor's principal value of largest size. A coupling is the size of eQVzz/h, for the isotope's tabulated quadrupole moment Q (Stone, IAEA, INDC(NDS)-0833, 2021). A site's number counts its element's sites in the structure's order.", "Spin–orbit coupling is left out, which can move the gradients at and beside Hf. In our tests it moved some heavy elements' by next to nothing, and Bi's in Bi₂Se₃ by over half.", "The gradients are those of the magnetic state, whose order, uneven filling of the orbitals or slight distortion can give a site a gradient or an asymmetry that the structure's symmetry forbids. Where it makes a site's atoms differ, the largest is given. An NQR line leaves out the hyperfine field of that order, which would split it.", "The remaining notes are on the crystal's structure and ground state.", "A non-collinear magnetic order, of which none was calculated, may be lower.", "r²SCAN can give a metal moments that are too large, or that the real one lacks, and can choose the wrong order."], "caution": "Some of these results are doubtful; see the notes after them.", "values": {"sites": {"Hf1": {"Vzz_1e21_V_per_m2": null}, "Hf2": {"Vzz_1e21_V_per_m2": null}, "Mn": {"Vzz_1e21_V_per_m2": -0.39, "asymmetry": 0.7, "Vzz_axis": "at right angles to c", "isotope": "55Mn", "quadrupole_coupling_size_MHz": 3.13, "highest_NQR_line_MHz": 0.87}, "Ru1": {"Vzz_1e21_V_per_m2": 1.02, "asymmetry": 0.01, "isotope": "101Ru", "quadrupole_coupling_size_MHz": 11.3, "highest_NQR_line_MHz": 3.4}, "Ru2": {"Vzz_1e21_V_per_m2": -2.25, "asymmetry": 0.22, "isotope": "101Ru", "quadrupole_coupling_size_MHz": 25.0, "highest_NQR_line_MHz": 7.43}}}, "structure": {"cell": {"a": 3.206, "c": 12.548}, "sites": [["Hf", "1a", 0, 0, 0], ["Hf", "2g", 0, 0, 0.2607], ["Mn", "1b", 0, 0, 0.5], ["Ru", "2h", 0.5, 0.5, 0.1277], ["Ru", "2h", 0.5, 0.5, 0.3829]], "relaxed_in": "r²SCAN", "starting_structure": "a calculated one from the Alexandria database"}, "ground_state": {"method": "r²SCAN", "program": "dft", "energy_above_hull_meV_per_atom": 27, "magnetic_order": "antiferromagnetic"}, "notes_on_the_results": {"notes": ["In 10²¹ V/m², Vzz comes out as −0.23 (asymmetry 0.03) at Hf1 and −0.35 (asymmetry 0.50) at Hf2. That isn't given as a value, since it changes much with the k-points.", "At Mn, a coarser mesh of k-points changes the gradient by 12%.", "By Löwdin's projections, Mn's d orbitals hold 5.46 electrons, and dxy + dx²−y² − (dxz + dyz)/2 − dz² is −0.02, with z along the axis of Vzz. These counts move charge from anions to cations, so they compare only between sites with like neighbours, and to about 0.03 electron. A positive imbalance makes Vzz more positive, but uneven p orbitals, which aren't counted, often outweigh it.", "At Ru1 and Ru2, a coarser mesh of k-points may change the gradient by up to a quarter, or by 0.04 × 10²¹ V/m² where it is small."]}, "run_times": {"this_property": ["r²SCAN single point with electric field gradients, 2 runs (32 atoms, spin-polarised): 69 s (120 k-points) and 93 s (192 k-points) on 16 vCPUs (AMD EPYC).", "r²SCAN single point (32 atoms, 168 k-points, spin-polarised): 2.2 min on 16 vCPUs (AMD EPYC).", "Together these used 78 vCPU-minutes."]}}